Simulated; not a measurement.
{"formula": "PtS2", "space_group": "P-3m1", "property": "relaxed structure and ground state", "method": {"name": "RPBE", "program": "dft", "in_general": "The crystal is relaxed with density functional theory in a plane-wave PAW code, using RPBE, a GGA functional, with spin. DFT starts from a learned potential's guess (PET-MAD or PET-OMat) where that lies near the starting structure, and from the starting structure too where the guess goes far. A few collinear magnetic orders are tried wherever a moment survives, and the relaxation keeps the starting symmetry unless such an order lowers it. All this is at 0 K, for perfectly ordered crystals, without zero-point energy, spin–orbit coupling, a Hubbard U or long-range dispersion forces."}, "caution": "Some of these results are doubtful; see the notes after them.", "structure": {"cell": {"a": 3.6, "c": 7.446}, "sites": [["Pt", "1a", 0, 0, 0], ["S", "2d", "1/3", "2/3", 0.1653]], "relaxed_in": "RPBE", "starting_structure": "a measured one from the Crystallography Open Database", "before_relaxation": {"space_group": "P-3m1", "cell": {"a": 3.537, "c": 5.019}, "sites": [["Pt", "1a", 0, 0, 0], ["S", "2d", "1/3", "2/3", 0.25]]}}, "values": {"volume_Å3_per_atom": 27.86, "density_g_per_cm3": 5.15, "formation_energy_eV_per_atom": -0.327, "band_gap_eV": 1.66, "least_direct_gap_eV": 1.75, "magnetic_order": "none"}, "measured": ["Measured at an unlisted temperature: a = 3.537 Å and c = 5.019 Å (Zeitschrift für Physikalische Chemie, Abteilung B: Chemie der Elementarprozesse, Aufbau der Materie 2, 349, 1929; COD 1541044). Cells that old were often given in kX units, and so may be 0.2% too short. The relaxed volume is 53.7% larger. In the measured cell, the relaxed fractional coordinates put every atom within 0.43 Å of its measured place."], "notes_on_the_results": {"notes": ["Relaxed PtS₂: space group P-3m1, 3 atoms in the primitive cell, 27.86 Å³ per atom, 5.15 g/cm³", "Neighbours: Pt has 6 S at 2.42 Å [PtS₆ octahedron, angles 84 to 96°]. S has 3 Pt at 2.42 Å. The shortest Pt–Pt distance is 3.60 Å.", "The strongest bonds, judged by their lengths, form layers, and the shortest contact between those is S–S at 5.40 Å.", "DFT ends in this structure from a learned potential's guess, which lay near the starting structure.", "Formation energy: −0.327 eV per atom, from fcc Pt (space group Fm-3m) and orthorhombic S₈ (space group Fddd).", "Magnetism: no moments survive from a start with parallel spins.", "Band gap (RPBE): 1.66 eV, indirect, from a point near k = (0.15, 0.15, 0) to a point near k = (0, 0.25, 0.32). The least direct gap is 1.75 eV, at a point near k = (0, 0.23, 0.29). Here k is in the reciprocal axes of the conventional cell."], "on_the_method": {"caveats": ["Its layers, chains or molecules are all but unbound in this functional, so its volume probably depends on where the relaxation stopped."]}}, "run_times": {"this_calculation": ["RPBE single point (3 atoms, 240 k-points, spin-polarised): 8 s on 4 vCPUs (Intel Xeon).", "RPBE relaxation, 3 runs (3 atoms): from 13 s (144 k-points, 2 steps) to 22 s (240 k-points, 21 steps) on 4 vCPUs (Intel Xeon), summing to 50 s.", "RPBE single point with band energies, 2 runs (3 atoms, 144 k-points): 2 s (bands at 38 k-points) and 7 s (bands at 102 k-points) on 4 vCPUs (Intel Xeon).", "Together these used 4.5 vCPU-minutes."]}}